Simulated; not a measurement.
{"formula": "BaEu2ZnO5", "space_group": "Pnma", "property": "lattice thermal conductivity", "of": {"temperature_K": 600}, "method": {"name": "the phonons' Boltzmann equation with three-phonon, four-phonon and isotope scattering but none by spins, and wave-like tunnelling between branches, on forces from r²SCAN", "program": "The DFT code, phono3py 4.13 and FourPhonon 1.3, with our own scripts for the force constants", "known_error": "In our tests near 300 K, some in PBEsol, crystals that were too anharmonic for this method or had imaginary modes came out at 0.3 to 4 times the measured value."}, "notes": ["The forces are those of the ferromagnetic state that was calculated, at 0 K. Heat that the spins carry is left out, and so is their scattering of phonons. That scattering would lower the lattice's part, above all where the spins are disordered. In our test at 300 K, MnF₂, MnO and MnTe, and NiO and Fe₂O₃ with a U, came out at 0.7 to 1.4 times their measured conductivities, but Cr₂O₃ at 3.4 times.", "An element's sites are numbered in the order in which the structure lists them.", "Wavevectors q are in the reciprocal axes of the conventional cell.", "The remaining notes are on the crystal's structure and ground state.", "r²SCAN puts Eu's filled 4f levels too high, which narrows the gap of a compound of divalent Eu or closes it, and its volume can be 5% too small. It also binds trivalent Eu too weakly, by about 0.6 eV for each Eu atom beyond its usual error, in our test against measurement.", "Beside the open 4f shell of trivalent Ce, Eu or Yb, the gap in r²SCAN usually opens at the 4f levels, and was 4 to 8 times too narrow in our tests on five oxides.", "r²SCAN can choose the wrong magnetic order, or give one to a crystal that really has none."], "caution": "Some of these results are doubtful; see the notes after them.", "structure": {"cell": {"a": 12.522, "b": 5.778, "c": 7.2}, "sites": [["Ba", "4c", 0.0998, 0.25, 0.073], ["Eu", "4c", 0.2092, 0.25, 0.6166], ["Eu", "4c", 0.4263, 0.25, 0.895], ["Zn", "4c", 0.3506, 0.25, 0.3052], ["O", "4c", 0.4017, 0.25, 0.5651], ["O", "8d", 0.0655, 0.5052, 0.6688], ["O", "8d", 0.2253, 0.004, 0.353]], "relaxed_in": "r²SCAN", "starting_structure": "a measured one from the Crystallography Open Database"}, "values": {"conductivity_W_per_m_K": null}, "ground_state": {"method": "r²SCAN", "program": "dft", "energy_above_hull_meV_per_atom": 1, "magnetic_order": "ferromagnetic"}, "notes_on_the_results": {"notes": ["The conductivity isn't settled, since at 600 K the calculated widths of its phonons are on average 8.8% of their frequencies, and we trust this perturbation theory only up to 8%. The fitted force constants give no imaginary phonon.", "The solution itself came to 1.50 W/(m K), as a mean over directions. That and the figures below may be far off, and count as no values. In our tests, crystals that were too anharmonic mostly came out at 0.4 to 0.9 times their measured conductivities, but CuI at 4 times. The force constants were fitted to the forces in 40 randomly displaced supercells, without the long-range forces of Born charges, for which the crystal's gap in r²SCAN is too narrow.", "By direction, the solution came to 1.33 W/(m K) along a, 1.84 along b and 1.32 along c.", "The heat capacity is 2.75 MJ/(m³ K). In displacements as large as classical thermal motion's, the cubic forces are 23% of the harmonic ones. The strongest bonds set that figure, which says little of a loosely held atom. Over all the modes, most of which carry little heat, the phonons' widths are on average 8.8% of their frequencies. Four-phonon collisions make 20% of the scattering of those that carry the heat.", "Half of the heat is carried by phonons below 49 cm⁻¹, and nine tenths below 227, in a spectrum that reaches 570. Half is carried by free paths of over 10 nm, in modes that hold 0.50% of the heat capacity. Half is carried by phonons that are faster than 2.5 km/s, and half by those that live longer than 3.9 ps. These medians follow whichever modes still carry the heat, so more scattering can raise them.", "By frequency, in steps of 50 cm⁻¹ from zero, the shares of the heat are 51, 27, 9, 3, 2, 2 and 2%, with 5% above 350. By branch, counted from the lowest at each wavevector, the first 6 carry 19, 27, 15, 4, 7 and 0%, and the other 102 together 28%.", "These are the 8 modes with the largest shares of the heat on this mesh of 147 wavevectors, each with its number of equivalent wavevectors, its frequency, speed and lifetime, and their joint share: branch 3 at q = (0, 0, 1/7), ×2, 32 cm⁻¹, 4.7 km/s, 12 ps, 4.9%; branch 2 at q = (0, 0, 1/7), ×2, 20 cm⁻¹, 3.0 km/s, 30 ps, 4.8%; branch 2 at q = (1/3, 1/7, 1/7), ×8, 43 cm⁻¹, 2.8 km/s, 6.1 ps, 3.5%; branch 3 at q = (0, 1/7, 0), ×2, 46 cm⁻¹, 5.2 km/s, 5.2 ps, 3.5%; branch 3 at q = (0, 1/7, 1/7), ×4, 53 cm⁻¹, 4.4 km/s, 4.0 ps, 3.1%; branch 1 at q = (1/3, 1/7, 1/7), ×8, 35 cm⁻¹, 2.5 km/s, 6.4 ps, 3.0%; branch 1 at q = (1/3, 1/7, 0), ×4, 33 cm⁻¹, 2.5 km/s, 10 ps, 2.9%; branch 5 at q = (1/3, 0, 1/7), ×4, 57 cm⁻¹, 3.8 km/s, 4.2 ps, 2.6%. The modes nearest Γ also stand for the longer waves that the mesh misses, so their shares, and those of the lowest frequencies, depend on the mesh. The four-phonon rates are sampled at random, so the lifetime and share of a mode that is scattered mostly that way can be far off.", "It would be 16% higher without four-phonon scattering, the same with one isotope of each element, and the same by relaxation times, which treat every collision as resisting the flow. Tunnelling between modes gives 43% of it, or 0.65 W/(m K), which is left out of the shares of the heat above. Our own correction for the longest sound waves, which phono3py's mesh samples poorly, gives 9% of the conductivity. In grains of 100 nm, whose walls scatter every phonon, it is 1.37 W/(m K), or 91% as much. That includes 0.65 W/(m K) of tunnelling, which was calculated again with the walls' scattering added to the modes' widths. Of the heat in those grains, tunnelling aside, half is carried below 53 cm⁻¹ and nine tenths below 267, and the lowest three branches carry 56%. With tunnelling, the conductivity within such a grain is 1.25 W/(m K) along a, 1.72 along b and 1.14 along c. Tunnelling isn't calculated again for the mean values without four-phonon scattering and with one isotope of each element, but is held at 0.65 W/(m K).", "By the fitted force constants, the lowest optical mode at Γ is 46 cm⁻¹, moving the atoms mostly along b, with 52% of its kinetic energy on Eu (45% on Eu1), 24% on O (21% on O3) and 17% on Ba; and the lowest mode of the waves that double the cell, at q = (1/2, 0, 0), is 25 cm⁻¹, moving the atoms mostly along b, with 52% of its kinetic energy on Eu (28% on Eu1 and 24% on Eu2), 22% on Ba and 16% on O (10% on O3). Under 40 cm⁻¹ the fit can be off by tens of cm⁻¹, and can hide a weak instability. A mode can be low because its atoms are heavy, so these shares needn't show which atom is held most loosely.", "At 600 K its phonons are strongly damped. Heat then also shifts their frequencies, which is left out, and can change the value by a third or more.", "A separate calculation of its harmonic spectrum, by frozen waves, found no imaginary mode at its own wavevectors.", "The remaining notes are on the crystal's structure and ground state.", "Its Eu has a moment of about 6 μB, which marks it as trivalent, or nearly so. The real trivalent ion has no moment in its ground state, since its orbital moment, which is left out here, cancels its spin. r²SCAN also puts its one empty majority-spin 4f level at or just above the Fermi level, which closes any real gap or makes it far too narrow."]}, "run_times": {"this_property": ["Drawing of randomly displaced supercells: 3 s on 4 vCPUs (AMD EPYC).", "r²SCAN single point, 42 runs (spin-polarised): from 94 s (108 atoms, 12 k-points) to 22 min (180 atoms, 16 k-points) on 16 vCPUs, summing to 6.3 h.", "r²SCAN single point, 2 runs (180 atoms, 30 k-points, spin-polarised): 8.5 to 16 min each on 32 vCPUs.", "phono3py and FourPhonon, phonon Boltzmann transport with three-phonon scattering and randomly sampled four-phonon processes, after a fit of force constants to given forces (36 atoms, 147 three-phonon q-points): 8.1 min on 16 vCPUs (Intel Xeon).", "Together these used 117 vCPU-hours."]}}